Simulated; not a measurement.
{"formula": "LiB13C2", "space_group": "Imma", "property": "Seebeck coefficient against doping and temperature", "of": {"carriers": "electrons"}, "method": {"name": "Boltzmann equation at a constant relaxation time, on r²SCAN's bands with spin–orbit coupling", "program": "The DFT code and BoltzTraP2 26.3.1", "known_error": "In our only tests with gaps over 1 eV in r²SCAN, on three oxides and TiCoSb, whose gaps reach 2.2 eV, it fell short of all 14 measured coefficients, typically by a third."}, "notes": ["BoltzTraP2 interpolated the bands from 286 k-points that symmetry leaves distinct, and misses further points near the edges by about 2 meV.", "Each mass is that of one parabolic band with as many electrons and the same conductivity or Seebeck coefficient.", "The values without an axis are for grains of all orientations side by side.", "While one sign of carrier conducts, the coefficient depends on how the relaxation time changes with energy, and not on its length. The second set of values has scattering in proportion to the density of states, which in doped crystals missed measurements by more, nearly always falling short, and sometimes had the wrong sign.", "Doping only moves the Fermi level in the static crystal's bands, which is crude at 10²¹ per cm³. Phonon drag and polarons are left out, and whether the crystal can be so doped or so heated isn't calculated.", "The remaining notes are on the crystal's structure and ground state.", "The gap in r²SCAN is typically 20 to 30% too narrow, by our tests."], "caution": "Some of these results are doubtful; see the notes after them.", "values": {"net_doping_per_cm3": [1e+18, 1e+19, 1e+20, 1e+21], "seebeck_coefficient_microvolt_per_K": {"300 K": [-567, -370, -183, -61], "600 K": [-667, -469, -276, -116], "900 K": [-728, -530, -334, -158]}, "seebeck_coefficient_with_scattering_by_density_of_states_microvolt_per_K": {"300 K": [-517, -320, -135, -25], "600 K": [-604, -406, -213, -58], "900 K": [-659, -461, -266, -96]}, "seebeck_coefficient_by_axis_microvolt_per_K": {"a": {"300 K": [-549, -351, -162, -46], "600 K": [-637, -439, -246, -99], "900 K": [-701, -503, -308, -142]}, "b": {"300 K": [-572, -375, -190, -63], "600 K": [-674, -476, -283, -118], "900 K": [-734, -536, -340, -161]}, "c": {"300 K": [-608, -410, -219, -73], "600 K": [-704, -505, -309, -130], "900 K": [-752, -554, -356, -166]}}, "conductivity_over_relaxation_time_1e18_per_ohm_m_s": {"300 K": [0.03, 0.3, 3.0, 25], "600 K": [0.027, 0.27, 2.7, 24], "900 K": [0.025, 0.25, 2.4, 22]}, "conductivity_over_relaxation_time_by_axis_1e18_per_ohm_m_s": {"a": {"300 K": [0.037, 0.37, 3.4, 19], "600 K": [0.028, 0.27, 2.6, 18], "900 K": [0.022, 0.22, 2.1, 17]}, "b": {"300 K": [0.042, 0.42, 4.2, 40], "600 K": [0.04, 0.4, 4.0, 37], "900 K": [0.037, 0.37, 3.7, 35]}, "c": {"300 K": [0.012, 0.12, 1.3, 17], "600 K": [0.015, 0.15, 1.5, 17], "900 K": [0.015, 0.15, 1.5, 15]}}, "fermi_level_above_the_conduction_band_bottom_eV": {"300 K": [-0.11, -0.05, 0.02, 0.17], "600 K": [-0.27, -0.15, -0.03, 0.16], "900 K": [-0.46, -0.28, -0.1, 0.12]}, "conductivity_mass_in_electron_masses": {"300 K": [0.93, 0.93, 0.95, 1.1], "600 K": [1.0, 1.0, 1.0, 1.2], "900 K": [1.1, 1.1, 1.2, 1.3]}, "seebeck_mass_in_electron_masses": {"300 K": [1.8, 1.8, 1.8, 2.1], "600 K": [1.9, 1.9, 1.9, 2.2], "900 K": [2.0, 2.1, 2.1, 2.2]}, "highest_power_factor_over_relaxation_time_1e10_W_per_m_K2_s": {"300 K": 11, "600 K": 32, "900 K": 55}, "doping_at_that_power_factor_per_cm3": {"300 K": 3e+20, "600 K": 9e+20, "900 K": 1e+21}, "seebeck_coefficient_at_that_power_factor_microvolt_per_K": {"300 K": -110, "600 K": -124, "900 K": -158}, "gap_of_these_bands_eV": 2.8}, "structure": {"cell": {"a": 5.664, "b": 10.81, "c": 8.028}, "sites": [["Li", "4e", 0, 0.25, 0.1962], ["B", "4e", 0, 0.25, 0.8641], ["B", "8h", 0, 0.0738, 0.6772], ["B", "8h", 0, 0.1667, 0.4878], ["B", "16j", 0.1604, 0.0689, 0.3408], ["B", "16j", 0.2469, 0.0717, 0.9485], ["C", "8h", 0, 0.1193, 0.8704]], "relaxed_in": "r²SCAN", "starting_structure": "a calculated one from the Materials Project"}, "ground_state": {"method": "r²SCAN", "program": "dft", "energy_above_hull_meV_per_atom": 0, "magnetic_order": "none"}, "notes_on_the_results": {"notes": ["The bands have a gap of 2.80 eV, against a gap of 2.80 eV without spin–orbit coupling.", "Within 0.3 eV of their bottom, the conduction bands have minima at a point near k = (0.21, 0, 0) (2 valleys), at the zone-boundary point k = (0.5, 0, 0.5) (2 valleys, 0.10 eV higher), at Γ (one valley, 0.18 eV higher) and at the zone-boundary point k = (0.5, 0, 0.5) (2 valleys, 0.26 eV higher). Here k is in the reciprocal axes of the conventional cell. Valleys with a barrier of under 15 meV between them count as one.", "The highest power factor is sought among the dopings of 10¹⁷ to 10²¹ per cm³ that give the coefficient the carriers' own sign, and leave the Fermi level within 0.5 eV of the gap. At 900 K it is still rising at one of those limits."]}, "run_times": {"this_property": ["r²SCAN+SOC single point with band energies, 3 runs (32 atoms, 45 k-points): from 24 s (bands at 38 k-points) to 65 s (bands at 189 k-points) on 16 vCPUs (AMD EPYC), summing to 1.9 min.", "BoltzTraP2, band interpolation and Boltzmann transport (32 atoms, 12 bands, 286 irreducible k-points): 6 s on 4 vCPUs (AMD EPYC).", "BoltzTraP2, band interpolation and search for valleys (32 atoms, 12 bands, 286 irreducible k-points): 3 s on 4 vCPUs (AMD EPYC).", "Together these used 32 vCPU-minutes."]}}